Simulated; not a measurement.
{"formula": "PdSnS3", "space_group": "C2/m", "property": "spin–orbit splittings at the band edges", "method": {"name": "r²SCAN with spin–orbit coupling", "program": "dft", "known_error": "In our tests on 11 semiconductors with no atom heavier than tellurium, r²SCAN's split-off energies were typically 5% under the measured ones (in Carrier and Wei, arXiv:cond-mat/0403409), while its gaps are usually too narrow, and its spin splittings have had only one test against measurement (Sakano et al., arXiv:1205.3005)."}, "notes": ["The bands, and so the gap, were made self-consistent with spin–orbit coupling, with no atom moved.", "The crystal has an inversion, which with time reversal keeps every level twofold, so no band's spins are split.", "Coordinates of k are in the reciprocal axes of the conventional cell.", "The remaining notes are on the crystal's structure and ground state.", "The gap in r²SCAN+rVV10 is typically 20 to 30% too narrow, by our tests."], "structure": {"cell": {"a": 14.735, "b": 3.595, "c": 9.247, "beta": 107.76}, "sites": [["Pd", "4i", 0.1193, 0, 0.4732], ["Sn", "4i", 0.4127, 0, 0.1864], ["S", "4i", 0.1324, 0, 0.9915], ["S", "4i", 0.3184, 0, 0.3606], ["S", "4i", 0.4154, 0, 0.6992]], "relaxed_in": "r²SCAN+rVV10", "starting_structure": "a guess, made by putting other elements into another crystal's structure, and relaxing or resizing it with learned potentials"}, "values": {"r²SCAN_gap_without_the_coupling_eV": 1.16, "r²SCAN_gap_with_the_coupling_eV": 1.16, "valence_top_at": "zone-boundary point k = (0, 0, 0.5)", "conduction_bottom_at": "near k = (0.01, 0.23, −0.5)", "valence_spin_splitting_meV": 0, "valence_spin_splitting_coefficient_α_eV_Å": 0, "conduction_spin_splitting_meV": 0, "conduction_spin_splitting_coefficient_α_eV_Å": 0}, "ground_state": {"method": "r²SCAN+rVV10", "program": "dft", "energy_above_hull_meV_per_atom": 88, "magnetic_order": "none"}, "notes_on_the_results": {"notes": ["Without the coupling, neither edge is a threefold level that lies clear of the other bands, so no split-off energy is given."]}, "run_times": {"this_property": ["r²SCAN single point, 2 runs (10 atoms): 9 s (60 k-points) and 18 s (180 k-points) on 4 vCPUs (AMD EPYC).", "r²SCAN single point with band energies (10 atoms, 60 k-points, bands at 89 k-points): 10 s on 16 vCPUs (AMD EPYC).", "r²SCAN single point with band energies, 2 runs (10 atoms, 60 k-points): 13 s (bands at 30 k-points) and 15 s (bands at 46 k-points) on 4 vCPUs (AMD EPYC).", "r²SCAN+SOC single point with band energies (10 atoms, 60 k-points, with a search for the band edges over many further k-points): 17 s on 16 vCPUs (AMD EPYC).", "Together these used 11 vCPU-minutes."]}}